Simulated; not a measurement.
{"formula": "Tl3Sc2CrSe6", "space_group": "C2/m", "property": "electric field gradients and quadrupole couplings", "method": {"name": "r²SCAN+rVV10", "program": "dft", "known_error": "In our tests on 74 crystals, none a known magnet or with a U, 83 quadrupole couplings lay typically 10% from the measured ones, but small ones can be far off, and in four salts with nearly degenerate d orbitals Fe's Mössbauer splittings were mostly 1.6 to 3 times too large."}, "notes": ["The gradients are for atoms at rest. Vzz is the tensor's principal value of largest size. A coupling is the size of eQVzz/h, for the isotope's tabulated quadrupole moment Q (Stone, IAEA, INDC(NDS)-0833, 2021). A site's number counts its element's sites in the structure's order.", "Spin–orbit coupling is left out, which can move the gradients at and beside Tl. In our tests it moved some heavy elements' by next to nothing, and Bi's in Bi₂Se₃ by over half.", "We haven't compared a gradient at Tl1 and Tl2 with measurement, so the known error doesn't cover it.", "The gradients are those of the magnetic state, whose order, uneven filling of the orbitals or slight distortion can give a site a gradient or an asymmetry that the structure's symmetry forbids. Where it makes a site's atoms differ, the largest is given. An NQR line leaves out the hyperfine field of that order, which would split it.", "The remaining notes are on the crystal's structure and ground state.", "r²SCAN+rVV10 can choose the wrong magnetic order, or give one to a crystal that really has none."], "caution": "Some of these results are doubtful; see the notes after them.", "structure": {"cell": {"a": 6.704, "b": 11.615, "c": 7.963, "beta": 106.25}, "sites": [["Tl", "2a", 0, 0, 0], ["Tl", "4g", 0, 0.327, 0], ["Sc", "4h", 0, 0.1664, 0.5], ["Cr", "2d", 0, 0.5, 0.5], ["Se", "4i", 0.2455, 0, 0.6954], ["Se", "8j", 0.2227, 0.3404, 0.6894]], "relaxed_in": "r²SCAN+rVV10", "starting_structure": "a calculated one from the Alexandria database"}, "values": {"sites": {"Tl1": {"Vzz_1e21_V_per_m2": -10.9, "asymmetry": 0.28}, "Tl2": {"Vzz_1e21_V_per_m2": -9.77, "asymmetry": 0.04}, "Sc": {"Vzz_1e21_V_per_m2": 0.4, "asymmetry": 0.9, "Vzz_axis": "at 52° to its shortest bond (to Se)", "isotope": "45Sc", "quadrupole_coupling_size_MHz": 2.12, "highest_NQR_line_MHz": 0.415}, "Cr": {"Vzz_1e21_V_per_m2": 0.89, "asymmetry": 0.85, "isotope": "53Cr", "quadrupole_coupling_size_MHz": 3.23, "highest_NQR_line_MHz": 1.8}, "Se1": {"Vzz_1e21_V_per_m2": 8.32, "asymmetry": 0.44}, "Se2": {"Vzz_1e21_V_per_m2": 8.17, "asymmetry": 0.3}}}, "ground_state": {"method": "r²SCAN+rVV10", "program": "dft", "energy_above_hull_meV_per_atom": 20, "magnetic_order": "antiferromagnetic"}, "notes_on_the_results": {"notes": ["Where the asymmetry is near 1, Vzz's sign and axis say little.", "The remaining notes are on the crystal's structure and ground state.", "The ground state's band edges weren't searched for again with spin–orbit coupling, so its gap with that may be too wide.", "Calculated moments can open a gap as narrow as this crystal's in one that is really a metal, as r²SCAN's do in TaSe₂, though a real gap may also be wider."]}, "run_times": {"this_property": ["r²SCAN+rVV10 single point with electric field gradients (24 atoms, 180 k-points, spin-polarised): 1.9 min on 16 vCPUs (Intel Xeon)."]}}